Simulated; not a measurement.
{"formula": "Cs2Cr2O7", "space_group": "C2/c", "property": "spin–orbit splittings at the band edges", "method": {"name": "r²SCAN with spin–orbit coupling", "program": "dft", "known_error": "In our tests on 11 semiconductors with no atom heavier than tellurium, r²SCAN's split-off energies were typically 5% under the measured ones (in Carrier and Wei, arXiv:cond-mat/0403409), while its gaps are usually too narrow, and its spin splittings have had only one test against measurement (Sakano et al., arXiv:1205.3005)."}, "notes": ["The bands, and so the gap, were made self-consistent with spin–orbit coupling, with no atom moved.", "The crystal has an inversion, which with time reversal keeps every level twofold, so no band's spins are split.", "Coordinates of k are in the reciprocal axes of the conventional cell.", "The remaining notes are on the crystal's structure and ground state.", "In a chromate or an alkali metal's vanadate, the gap in r²SCAN can be too wide, as four were by 15 to 23% in our tests."], "values": {"r²SCAN_gap_without_the_coupling_eV": 3.15, "r²SCAN_gap_with_the_coupling_eV": 3.15, "valence_top_at": "near k = (0.35, 0.44, 0.21)", "conduction_bottom_at": "Γ", "valence_spin_splitting_meV": 0, "valence_spin_splitting_coefficient_α_eV_Å": 0, "conduction_spin_splitting_meV": 0, "conduction_spin_splitting_coefficient_α_eV_Å": 0}, "structure": {"cell": {"a": 13.818, "b": 7.901, "c": 8.075, "beta": 91.06}, "sites": [["Cs", "8f", 0.1453, 0.1469, 0.3397], ["Cr", "8f", 0.0983, 0.3301, 0.8486], ["O", "4e", 0, 0.5636, 0.25], ["O", "8f", 0.0584, 0.2063, 0.9905], ["O", "8f", 0.1519, 0.2161, 0.7125], ["O", "8f", 0.1727, 0.467, 0.9242]], "relaxed_in": "r²SCAN", "starting_structure": "a guess, made by putting other elements into another crystal's structure, and relaxing or resizing it with learned potentials"}, "ground_state": {"method": "r²SCAN", "program": "dft", "energy_above_hull_meV_per_atom": 0, "magnetic_order": "none"}, "notes_on_the_results": {"notes": ["Without the coupling, neither edge is a threefold level that lies clear of the other bands, so no split-off energy is given."]}, "run_times": {"this_property": ["r²SCAN+SOC single point with band energies (22 atoms, 3×3×3 k-mesh, with a search for the band edges over many further k-points): 32 s on 16 vCPUs (Intel Xeon)."]}}